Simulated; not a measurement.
{"formula": "Y3Pd2Ga4", "space_group": "C2/m", "property": "relaxed structure and formation energy", "method": {"name": "r²SCAN", "program": "dft", "known_error": "On alloys and other crystals with few anions or none in our tests, it missed measured formation enthalpies by 0.05 eV per atom and volumes by 1.5% on average. Its competing phases and elements may have used any of our builds. Put on one zero, their energies agreed within 0.13 meV per atom in nine of ten, but about one magnetic run in fifty ended in another state."}, "notes": ["A learned potential took the relaxation's first steps, and DFT finished it. No distortion of lower symmetry was looked for, except any that an order of spins or orbitals brings, so the crystal may be unstable against one.", "The hull is built from a list of measured and predicted phases of these elements, in the same method. Most of those were relaxed by a learned potential and then loosely by DFT, which in a few left the potential's cell as it was.", "In our tests the cohesive energies of 22 transition metals missed by 0.4 eV per atom on average, and a compound carries its elements' errors in proportion.", "The states at the Fermi level are averaged over about 0.1 eV.", "A label such as Y1 counts that element's sites, in the structure's order.", "The formation energy is relative to hcp Y (ferromagnetic in r²SCAN, unlike the real metal; the moments lower that metal by about 40 meV per Y atom), fcc Pd (ferromagnetic in r²SCAN, unlike the real metal; the moments lower that metal by about 10 meV per Pd atom) and α-Ga.", "Our list of phases has no other structure of this formula, so none was compared."], "structure": {"cell": {"a": 10.618, "b": 4.373, "c": 8.46, "beta": 113.22}, "sites": [["Y", "2a", 0, 0, 0], ["Y", "4i", 0.3213, 0, 0.3553], ["Pd", "4i", 0.4011, 0, 0.7331], ["Ga", "4i", 0.0209, 0, 0.3594], ["Ga", "4i", 0.2562, 0, 0.9165]], "relaxed_in": "r²SCAN", "before_relaxation": {"source": "a calculated one from the Alexandria database", "space_group": "C2/m", "cell": {"a": 10.649, "b": 4.422, "c": 8.508, "beta": 113.58}, "sites": [["Y", "2a", 0, 0, 0], ["Y", "4i", 0.3215, 0, 0.3545], ["Pd", "4i", 0.4021, 0, 0.7336], ["Ga", "4i", 0.0218, 0, 0.3602], ["Ga", "4i", 0.2577, 0, 0.9183]]}}, "values": {"formation_energy_eV_per_atom": -0.886, "energy_above_hull_meV_per_atom": 1, "cohesive_energy_eV_per_atom": 4.43, "band_gap_eV": 0.0, "states_at_fermi_level_per_eV_per_atom": 0.28, "unenhanced_sommerfeld_coefficient_mJ_per_K2_per_mol_of_atoms": 0.67, "density_g_per_cm3": 6.98, "volume_Å3_per_atom": 20.05, "magnetic_order": "none", "dimensions_of_bonding": 3, "is_polar": false, "nearest_neighbours_Å": {"Pd–Ga": 2.57, "Y–Ga": 2.96, "Y–Pd": 2.97}, "neighbours": {"Y1": "8 Ga (2 at 2.96, 2 at 3.07 and 4 at 3.25 Å), 4 Pd at 3.02 Å and 2 Y at 3.55 Å", "Y2": "4 Pd (1 at 2.97, 2 at 3.09 and 1 at 3.31 Å), 8 Ga (4 at 3.04, 3 at 3.20 and 1 at 3.50 Å) and 2 Y at 3.55 and 3.61 Å", "Pd": "3 Ga (2 at 2.57 and 1 at 2.58 Å) and 6 Y at 2.97 to 3.31 Å", "Ga1": "2 Pd at 2.57 Å, 2 Ga at 2.59 and 2.95 Å and 6 Y (1 at 2.96, 2 at 3.04 and 3 at 3.20 Å)", "Ga2": "1 Pd at 2.58 Å, 3 Ga (2 at 2.63 and 1 at 2.95 Å) and 6 Y at 3.04 to 3.50 Å"}, "lowest_mixture_of_other_formulas": [{"formula": "YPdGa", "space_group": "Pnma", "share_of_atoms": 0.667, "formation_energy_eV_per_atom": -0.944, "structure_is_from": "the Materials Project"}, {"formula": "YGa2", "space_group": "P6/mmm", "share_of_atoms": 0.333, "formation_energy_eV_per_atom": -0.773, "structure_is_from": "the Materials Project"}], "energy_above_that_mixture_meV_per_atom": 1}, "notes_on_the_results": {"notes": ["The relaxed crystal is itself among the listed phases, one from Alexandria.", "No lower state came from starting with parallel spins."]}, "run_times": {"relaxation_and_ground_state": ["The learned potential PET-MAD, first guess at the structure, which DFT may not use (9 atoms): 15 s on 4 vCPUs (AMD EPYC).", "r²SCAN single point, 2 runs (9 atoms): 11 s (192 k-points, light settings) and 14 s (64 k-points, spin-polarised) on 4 vCPUs (AMD EPYC).", "r²SCAN single point, 3 runs (9 atoms): from 8 s (192 k-points, spin-polarised, light settings) to 11 s (576 k-points) on 16 vCPUs (AMD EPYC), summing to 28 s.", "r²SCAN relaxation (9 atoms, 240 k-points, 5 steps): 11 s on 16 vCPUs (AMD EPYC).", "r²SCAN single point with band energies (9 atoms, 240 k-points, bands at 377 k-points): 15 s on 16 vCPUs (AMD EPYC).", "Together these used 17 vCPU-minutes."]}}